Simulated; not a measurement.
{"series": "A molecule breaks one of a surface atom's bonds (the etchant: HF; the proton's relay: none; the surface: α-cristobalite SiO₂(101) with 4.9 single silanols per nm²; the site: 1; the atom's end groups at first: Cl; the kind of bond: one to the solid; the earlier steps' gas: HCl)", "what_changes": "the number of earlier steps on that atom", "about": "These values are gathered from the members' own records, and the series may have further members that aren't given here. A pair of members is compared in the methods that have both. The methods disagree on it if two put it in opposite orders, each by more than any stated margin, and it's otherwise too close to tell if one is within that margin. Signs are counted likewise. A percentage is null where the mean size is within the margin. Agreement between methods doesn't show that they're right.", "quantities": [{"quantity": "the barrier from the lowest earlier minimum on the surface to the saddle, in eV", "methods_and_checks": ["Plane-wave PAW DFT on slabs in VASP 6.6.1, with no zero-point terms. A learned potential proposed the structures, r²SCAN+rVV10 converged them, and any other method is a single point on those. Where 17 saddles from the same search were set against experiments, mostly for small molecules on silicon and metals, r²SCAN+rVV10's energy from the gas was off by 0.38 eV on average (70% of their mean size), and too low in 16. Against seven measured activation energies of eliminations from silanes, halodisilanes and germanes in the gas, r²SCAN+rVV10 with zero-point terms was off by 0.18 eV on average (8%), and missed our mark on the changes between like reactions (0.28 eV off, or about 100% of their mean size). On those molecules ωB97M-V (7%) and CCSD(T) (5%) met our marks. The highest step of one atom's removal didn't predict the measured activation energies of eight whole etches of Si and SiO₂, and missed our mark. Three of those, all by halogens or their atoms, had a stage for which no path to a stable product was found, and the other five were off by 0.8 eV on average (about 80%). These checks, and any counts of repeated searches, are from calculations in our DFT code, another code. The quickest 26 of 28 steps that were searched afresh in both codes had the same sort of outcome, though in one a search found only a part of the path. Their r²SCAN+rVV10 barriers and other energies differed by a mean 0.018 eV (under 2%), and by at most 0.05 eV but for two reaction energies (0.13 and 0.28 eV), whose searches probably found different products. The other 2 weren't compared. RPBE has no dispersion term, so can put a state that dispersion binds, as it does a large adsorbed molecule, far too high. The methods' agreement is therefore also counted without it. A value “on a cluster” is a hybrid's on the slab, corrected to the named method on a cluster that is cut from it, and so isn't independent of that hybrid's."], "members": [{"member": "0, (*O)₃SiCl, bond to *O (a back bond)", "r²SCAN+rVV10": 1.58, "CCSD(T) on a cluster": 1.77, "HSE06-D3(BJ)": 1.65, "rev-vdW-DF2": 1.51, "RPBE": 1.68, "ωB97M-V on a cluster": 1.65}, {"member": "1, (*O)₂SiCl₂, bond to *O (a back bond)", "note": "Its own record lists a doubt.", "r²SCAN+rVV10": 1.71, "CCSD(T) on a cluster": 1.9, "HSE06-D3(BJ)": 1.77, "rev-vdW-DF2": 1.62, "RPBE": 1.75, "ωB97M-V on a cluster": 1.78}, {"member": "2, (*O)SiCl₃, bond to *O (a back bond)", "r²SCAN+rVV10": 1.61, "CCSD(T) on a cluster": 1.84, "HSE06-D3(BJ)": 1.71, "rev-vdW-DF2": 1.56, "RPBE": 1.64, "ωB97M-V on a cluster": 1.72}], "agreement": {"margin": 0.03, "all methods but CCSD(T) on a cluster and RPBE and ωB97M-V on a cluster": {"on_each_member's_sign": {"agree": 3, "disagree": 0}, "on_each_pair's_order": {"agree": 2, "disagree": 0, "too_close_to_tell": 1}}, "all methods": {"on_each_member's_sign": {"agree": 3, "disagree": 0}, "on_each_pair's_order": {"agree": 2, "disagree": 1}}, "HSE06-D3(BJ) against r²SCAN+rVV10": {"on_each_member's_sign": {"agree": 3, "disagree": 0}, "on_each_pair's_order": {"agree": 2, "disagree": 0, "too_close_to_tell": 1}, "mean_difference": 0.0767, "mean_absolute_difference_as_percent_of_the_mean_size": 4.7, "mean_absolute_difference_in_changes_between_members_as_percent_of_their_mean_size": 30.8}, "rev-vdW-DF2 against r²SCAN+rVV10": {"on_each_member's_sign": {"agree": 3, "disagree": 0}, "on_each_pair's_order": {"agree": 2, "disagree": 0, "too_close_to_tell": 1}, "mean_difference": -0.07, "mean_absolute_difference_as_percent_of_the_mean_size": 4.3, "mean_absolute_difference_in_changes_between_members_as_percent_of_their_mean_size": 30.8}, "CCSD(T) on a cluster against r²SCAN+rVV10": {"on_each_member's_sign": {"agree": 3, "disagree": 0}, "on_each_pair's_order": {"agree": 2, "disagree": 0, "too_close_to_tell": 1}, "mean_difference": 0.203, "mean_absolute_difference_as_percent_of_the_mean_size": 12.4, "mean_absolute_difference_in_changes_between_members_as_percent_of_their_mean_size": 30.8}, "RPBE against r²SCAN+rVV10": {"on_each_member's_sign": {"agree": 3, "disagree": 0}, "on_each_pair's_order": {"agree": 2, "disagree": 0, "too_close_to_tell": 1}, "mean_difference": 0.0567, "mean_absolute_difference_as_percent_of_the_mean_size": 3.5, "mean_absolute_difference_in_changes_between_members_as_percent_of_their_mean_size": 53.8}, "ωB97M-V on a cluster against r²SCAN+rVV10": {"on_each_member's_sign": {"agree": 3, "disagree": 0}, "on_each_pair's_order": {"agree": 2, "disagree": 0, "too_close_to_tell": 1}, "mean_difference": 0.0833, "mean_absolute_difference_as_percent_of_the_mean_size": 5.1, "mean_absolute_difference_in_changes_between_members_as_percent_of_their_mean_size": 30.8}}}, {"quantity": "the largest rise on the whole way from the reactants to the products, any desorption included, in eV", "methods_and_checks": ["Plane-wave PAW DFT on slabs in VASP 6.6.1, with no zero-point terms. A learned potential proposed the structures, r²SCAN+rVV10 converged them, and any other method is a single point on those. Where 17 saddles from the same search were set against experiments, mostly for small molecules on silicon and metals, r²SCAN+rVV10's energy from the gas was off by 0.38 eV on average (70% of their mean size), and too low in 16. Against seven measured activation energies of eliminations from silanes, halodisilanes and germanes in the gas, r²SCAN+rVV10 with zero-point terms was off by 0.18 eV on average (8%), and missed our mark on the changes between like reactions (0.28 eV off, or about 100% of their mean size). On those molecules ωB97M-V (7%) and CCSD(T) (5%) met our marks. The highest step of one atom's removal didn't predict the measured activation energies of eight whole etches of Si and SiO₂, and missed our mark. Three of those, all by halogens or their atoms, had a stage for which no path to a stable product was found, and the other five were off by 0.8 eV on average (about 80%). These checks, and any counts of repeated searches, are from calculations in our DFT code, another code. The quickest 26 of 28 steps that were searched afresh in both codes had the same sort of outcome, though in one a search found only a part of the path. Their r²SCAN+rVV10 barriers and other energies differed by a mean 0.018 eV (under 2%), and by at most 0.05 eV but for two reaction energies (0.13 and 0.28 eV), whose searches probably found different products. The other 2 weren't compared. RPBE has no dispersion term, so can put a state that dispersion binds, as it does a large adsorbed molecule, far too high. The methods' agreement is therefore also counted without it. A value “on a cluster” is a hybrid's on the slab, corrected to the named method on a cluster that is cut from it, and so isn't independent of that hybrid's."], "members": [{"member": "0, (*O)₃SiCl, bond to *O (a back bond)", "r²SCAN+rVV10": 1.58, "CCSD(T) on a cluster": 1.77, "HSE06-D3(BJ)": 1.65, "rev-vdW-DF2": 1.51, "RPBE": 1.68, "ωB97M-V on a cluster": 1.65}, {"member": "1, (*O)₂SiCl₂, bond to *O (a back bond)", "note": "Its own record lists a doubt.", "r²SCAN+rVV10": 1.71, "CCSD(T) on a cluster": 1.9, "HSE06-D3(BJ)": 1.77, "rev-vdW-DF2": 1.62, "RPBE": 1.75, "ωB97M-V on a cluster": 1.78}, {"member": "2, (*O)SiCl₃, bond to *O (a back bond)", "r²SCAN+rVV10": 1.61, "CCSD(T) on a cluster": 1.84, "HSE06-D3(BJ)": 1.71, "rev-vdW-DF2": 1.56, "RPBE": 1.64, "ωB97M-V on a cluster": 1.72}], "agreement": {"margin": 0.03, "all methods but CCSD(T) on a cluster and RPBE and ωB97M-V on a cluster": {"on_each_member's_sign": {"agree": 3, "disagree": 0}, "on_each_pair's_order": {"agree": 2, "disagree": 0, "too_close_to_tell": 1}}, "all methods": {"on_each_member's_sign": {"agree": 3, "disagree": 0}, "on_each_pair's_order": {"agree": 2, "disagree": 1}}, "HSE06-D3(BJ) against r²SCAN+rVV10": {"on_each_member's_sign": {"agree": 3, "disagree": 0}, "on_each_pair's_order": {"agree": 2, "disagree": 0, "too_close_to_tell": 1}, "mean_difference": 0.0767, "mean_absolute_difference_as_percent_of_the_mean_size": 4.7, "mean_absolute_difference_in_changes_between_members_as_percent_of_their_mean_size": 30.8}, "rev-vdW-DF2 against r²SCAN+rVV10": {"on_each_member's_sign": {"agree": 3, "disagree": 0}, "on_each_pair's_order": {"agree": 2, "disagree": 0, "too_close_to_tell": 1}, "mean_difference": -0.07, "mean_absolute_difference_as_percent_of_the_mean_size": 4.3, "mean_absolute_difference_in_changes_between_members_as_percent_of_their_mean_size": 30.8}, "CCSD(T) on a cluster against r²SCAN+rVV10": {"on_each_member's_sign": {"agree": 3, "disagree": 0}, "on_each_pair's_order": {"agree": 2, "disagree": 0, "too_close_to_tell": 1}, "mean_difference": 0.203, "mean_absolute_difference_as_percent_of_the_mean_size": 12.4, "mean_absolute_difference_in_changes_between_members_as_percent_of_their_mean_size": 30.8}, "RPBE against r²SCAN+rVV10": {"on_each_member's_sign": {"agree": 3, "disagree": 0}, "on_each_pair's_order": {"agree": 2, "disagree": 0, "too_close_to_tell": 1}, "mean_difference": 0.0567, "mean_absolute_difference_as_percent_of_the_mean_size": 3.5, "mean_absolute_difference_in_changes_between_members_as_percent_of_their_mean_size": 53.8}, "ωB97M-V on a cluster against r²SCAN+rVV10": {"on_each_member's_sign": {"agree": 3, "disagree": 0}, "on_each_pair's_order": {"agree": 2, "disagree": 0, "too_close_to_tell": 1}, "mean_difference": 0.0833, "mean_absolute_difference_as_percent_of_the_mean_size": 5.1, "mean_absolute_difference_in_changes_between_members_as_percent_of_their_mean_size": 30.8}}}, {"quantity": "the saddle's energy from the gas, in eV", "methods_and_checks": ["Plane-wave PAW DFT on slabs in VASP 6.6.1, with no zero-point terms. A learned potential proposed the structures, r²SCAN+rVV10 converged them, and any other method is a single point on those. Where 17 saddles from the same search were set against experiments, mostly for small molecules on silicon and metals, r²SCAN+rVV10's energy from the gas was off by 0.38 eV on average (70% of their mean size), and too low in 16. Against seven measured activation energies of eliminations from silanes, halodisilanes and germanes in the gas, r²SCAN+rVV10 with zero-point terms was off by 0.18 eV on average (8%), and missed our mark on the changes between like reactions (0.28 eV off, or about 100% of their mean size). On those molecules ωB97M-V (7%) and CCSD(T) (5%) met our marks. The highest step of one atom's removal didn't predict the measured activation energies of eight whole etches of Si and SiO₂, and missed our mark. Three of those, all by halogens or their atoms, had a stage for which no path to a stable product was found, and the other five were off by 0.8 eV on average (about 80%). These checks, and any counts of repeated searches, are from calculations in our DFT code, another code. The quickest 26 of 28 steps that were searched afresh in both codes had the same sort of outcome, though in one a search found only a part of the path. Their r²SCAN+rVV10 barriers and other energies differed by a mean 0.018 eV (under 2%), and by at most 0.05 eV but for two reaction energies (0.13 and 0.28 eV), whose searches probably found different products. The other 2 weren't compared. RPBE has no dispersion term, so can put a state that dispersion binds, as it does a large adsorbed molecule, far too high. The methods' agreement is therefore also counted without it. A value “on a cluster” is a hybrid's on the slab, corrected to the named method on a cluster that is cut from it, and so isn't independent of that hybrid's."], "members": [{"member": "0, (*O)₃SiCl, bond to *O (a back bond)", "r²SCAN+rVV10": 0.92, "CCSD(T) on a cluster": 1.18, "HSE06-D3(BJ)": 1.05, "rev-vdW-DF2": 0.91, "RPBE": 1.34, "ωB97M-V on a cluster": 1.05}, {"member": "1, (*O)₂SiCl₂, bond to *O (a back bond)", "note": "Its own record lists a doubt.", "r²SCAN+rVV10": 1.0, "CCSD(T) on a cluster": 1.27, "HSE06-D3(BJ)": 1.13, "rev-vdW-DF2": 0.98, "RPBE": 1.38, "ωB97M-V on a cluster": 1.13}, {"member": "2, (*O)SiCl₃, bond to *O (a back bond)", "r²SCAN+rVV10": 0.9, "CCSD(T) on a cluster": 1.26, "HSE06-D3(BJ)": 1.11, "rev-vdW-DF2": 0.92, "RPBE": 1.43, "ωB97M-V on a cluster": 1.11}], "agreement": {"margin": 0.03, "all methods but CCSD(T) on a cluster and RPBE and ωB97M-V on a cluster": {"on_each_member's_sign": {"agree": 3, "disagree": 0}, "on_each_pair's_order": {"agree": 1, "disagree": 0, "too_close_to_tell": 2}}, "all methods": {"on_each_member's_sign": {"agree": 3, "disagree": 0}, "on_each_pair's_order": {"agree": 1, "disagree": 1, "too_close_to_tell": 1}}, "HSE06-D3(BJ) against r²SCAN+rVV10": {"on_each_member's_sign": {"agree": 3, "disagree": 0}, "on_each_pair's_order": {"agree": 1, "disagree": 0, "too_close_to_tell": 2}, "mean_difference": 0.157, "mean_absolute_difference_as_percent_of_the_mean_size": 16.7, "mean_absolute_difference_in_changes_between_members_as_percent_of_their_mean_size": 80.0}, "rev-vdW-DF2 against r²SCAN+rVV10": {"on_each_member's_sign": {"agree": 3, "disagree": 0}, "on_each_pair's_order": {"agree": 2, "disagree": 0, "too_close_to_tell": 1}, "mean_difference": -0.00333, "mean_absolute_difference_as_percent_of_the_mean_size": 1.8, "mean_absolute_difference_in_changes_between_members_as_percent_of_their_mean_size": 40.0}, "CCSD(T) on a cluster against r²SCAN+rVV10": {"on_each_member's_sign": {"agree": 3, "disagree": 0}, "on_each_pair's_order": {"agree": 1, "disagree": 0, "too_close_to_tell": 2}, "mean_difference": 0.297, "mean_absolute_difference_as_percent_of_the_mean_size": 31.6, "mean_absolute_difference_in_changes_between_members_as_percent_of_their_mean_size": 100.0}, "RPBE against r²SCAN+rVV10": {"on_each_member's_sign": {"agree": 3, "disagree": 0}, "on_each_pair's_order": {"agree": 1, "disagree": 1, "too_close_to_tell": 1}, "mean_difference": 0.443, "mean_absolute_difference_as_percent_of_the_mean_size": 47.2, "mean_absolute_difference_in_changes_between_members_as_percent_of_their_mean_size": 150.0}, "ωB97M-V on a cluster against r²SCAN+rVV10": {"on_each_member's_sign": {"agree": 3, "disagree": 0}, "on_each_pair's_order": {"agree": 1, "disagree": 0, "too_close_to_tell": 2}, "mean_difference": 0.157, "mean_absolute_difference_as_percent_of_the_mean_size": 16.7, "mean_absolute_difference_in_changes_between_members_as_percent_of_their_mean_size": 80.0}}}, {"quantity": "the adsorption energy, in eV", "methods_and_checks": ["Plane-wave PAW DFT on slabs in VASP 6.6.1, with no zero-point terms. A learned potential proposed the structures, r²SCAN+rVV10 converged them, and any other method is a single point on those. Where 17 saddles from the same search were set against experiments, mostly for small molecules on silicon and metals, r²SCAN+rVV10's energy from the gas was off by 0.38 eV on average (70% of their mean size), and too low in 16. Against seven measured activation energies of eliminations from silanes, halodisilanes and germanes in the gas, r²SCAN+rVV10 with zero-point terms was off by 0.18 eV on average (8%), and missed our mark on the changes between like reactions (0.28 eV off, or about 100% of their mean size). On those molecules ωB97M-V (7%) and CCSD(T) (5%) met our marks. The highest step of one atom's removal didn't predict the measured activation energies of eight whole etches of Si and SiO₂, and missed our mark. Three of those, all by halogens or their atoms, had a stage for which no path to a stable product was found, and the other five were off by 0.8 eV on average (about 80%). These checks, and any counts of repeated searches, are from calculations in our DFT code, another code. The quickest 26 of 28 steps that were searched afresh in both codes had the same sort of outcome, though in one a search found only a part of the path. Their r²SCAN+rVV10 barriers and other energies differed by a mean 0.018 eV (under 2%), and by at most 0.05 eV but for two reaction energies (0.13 and 0.28 eV), whose searches probably found different products. The other 2 weren't compared. RPBE has no dispersion term, so can put a state that dispersion binds, as it does a large adsorbed molecule, far too high. The methods' agreement is therefore also counted without it. A value “on a cluster” is a hybrid's on the slab, corrected to the named method on a cluster that is cut from it, and so isn't independent of that hybrid's."], "members": [{"member": "0, (*O)₃SiCl, bond to *O (a back bond)", "r²SCAN+rVV10": -0.66, "CCSD(T) on a cluster": -0.59, "HSE06-D3(BJ)": -0.6, "rev-vdW-DF2": -0.6, "RPBE": -0.34, "ωB97M-V on a cluster": -0.6}, {"member": "1, (*O)₂SiCl₂, bond to *O (a back bond)", "note": "Its own record lists a doubt.", "r²SCAN+rVV10": -0.7, "CCSD(T) on a cluster": -0.63, "HSE06-D3(BJ)": -0.64, "rev-vdW-DF2": -0.65, "RPBE": -0.37, "ωB97M-V on a cluster": -0.65}, {"member": "2, (*O)SiCl₃, bond to *O (a back bond)", "r²SCAN+rVV10": -0.7, "CCSD(T) on a cluster": -0.58, "HSE06-D3(BJ)": -0.59, "rev-vdW-DF2": -0.65, "RPBE": -0.21, "ωB97M-V on a cluster": -0.61}], "agreement": {"margin": 0.03, "all methods but CCSD(T) on a cluster and RPBE and ωB97M-V on a cluster": {"on_each_member's_sign": {"agree": 3, "disagree": 0}, "on_each_pair's_order": {"agree": 1, "disagree": 0, "too_close_to_tell": 2}}, "all methods": {"on_each_member's_sign": {"agree": 3, "disagree": 0}, "on_each_pair's_order": {"agree": 0, "disagree": 1, "too_close_to_tell": 2}}, "HSE06-D3(BJ) against r²SCAN+rVV10": {"on_each_member's_sign": {"agree": 3, "disagree": 0}, "on_each_pair's_order": {"agree": 1, "disagree": 0, "too_close_to_tell": 2}, "mean_difference": 0.0767, "mean_absolute_difference_as_percent_of_the_mean_size": 11.2, "mean_absolute_difference_in_changes_between_members_as_percent_of_their_mean_size": null}, "rev-vdW-DF2 against r²SCAN+rVV10": {"on_each_member's_sign": {"agree": 3, "disagree": 0}, "on_each_pair's_order": {"agree": 2, "disagree": 0, "too_close_to_tell": 1}, "mean_difference": 0.0533, "mean_absolute_difference_as_percent_of_the_mean_size": 7.8, "mean_absolute_difference_in_changes_between_members_as_percent_of_their_mean_size": null}, "CCSD(T) on a cluster against r²SCAN+rVV10": {"on_each_member's_sign": {"agree": 3, "disagree": 0}, "on_each_pair's_order": {"agree": 1, "disagree": 0, "too_close_to_tell": 2}, "mean_difference": 0.0867, "mean_absolute_difference_as_percent_of_the_mean_size": 12.6, "mean_absolute_difference_in_changes_between_members_as_percent_of_their_mean_size": null}, "RPBE against r²SCAN+rVV10": {"on_each_member's_sign": {"agree": 3, "disagree": 0}, "on_each_pair's_order": {"agree": 0, "disagree": 1, "too_close_to_tell": 2}, "mean_difference": 0.38, "mean_absolute_difference_as_percent_of_the_mean_size": 55.3, "mean_absolute_difference_in_changes_between_members_as_percent_of_their_mean_size": null}, "ωB97M-V on a cluster against r²SCAN+rVV10": {"on_each_member's_sign": {"agree": 3, "disagree": 0}, "on_each_pair's_order": {"agree": 1, "disagree": 0, "too_close_to_tell": 2}, "mean_difference": 0.0667, "mean_absolute_difference_as_percent_of_the_mean_size": 9.7, "mean_absolute_difference_in_changes_between_members_as_percent_of_their_mean_size": null}}}, {"quantity": "the reaction energy, in eV", "methods_and_checks": ["Plane-wave PAW DFT on slabs in VASP 6.6.1, with no zero-point terms. A learned potential proposed the structures, r²SCAN+rVV10 converged them, and any other method is a single point on those. Where 17 saddles from the same search were set against experiments, mostly for small molecules on silicon and metals, r²SCAN+rVV10's energy from the gas was off by 0.38 eV on average (70% of their mean size), and too low in 16. Against seven measured activation energies of eliminations from silanes, halodisilanes and germanes in the gas, r²SCAN+rVV10 with zero-point terms was off by 0.18 eV on average (8%), and missed our mark on the changes between like reactions (0.28 eV off, or about 100% of their mean size). On those molecules ωB97M-V (7%) and CCSD(T) (5%) met our marks. The highest step of one atom's removal didn't predict the measured activation energies of eight whole etches of Si and SiO₂, and missed our mark. Three of those, all by halogens or their atoms, had a stage for which no path to a stable product was found, and the other five were off by 0.8 eV on average (about 80%). These checks, and any counts of repeated searches, are from calculations in our DFT code, another code. The quickest 26 of 28 steps that were searched afresh in both codes had the same sort of outcome, though in one a search found only a part of the path. Their r²SCAN+rVV10 barriers and other energies differed by a mean 0.018 eV (under 2%), and by at most 0.05 eV but for two reaction energies (0.13 and 0.28 eV), whose searches probably found different products. The other 2 weren't compared. RPBE has no dispersion term, so can put a state that dispersion binds, as it does a large adsorbed molecule, far too high. The methods' agreement is therefore also counted without it. A value “on a cluster” is a hybrid's on the slab, corrected to the named method on a cluster that is cut from it, and so isn't independent of that hybrid's."], "members": [{"member": "0, (*O)₃SiCl, bond to *O (a back bond)", "note": "It's to the lowest product found, which is at another bond or site than the path. The path's own is +0.52 eV in r²SCAN+rVV10.", "r²SCAN+rVV10": -0.46, "HSE06-D3(BJ)": -0.31, "rev-vdW-DF2": -0.35, "RPBE": -0.08}, {"member": "1, (*O)₂SiCl₂, bond to *O (a back bond)", "note": "Its own record lists a doubt. It's to the lowest product found, which is at another bond or site than the path. The path's own is -0.05 eV in r²SCAN+rVV10.", "r²SCAN+rVV10": -0.55, "HSE06-D3(BJ)": -0.43, "rev-vdW-DF2": -0.48, "RPBE": -0.45}, {"member": "2, (*O)SiCl₃, bond to *O (a back bond)", "r²SCAN+rVV10": -0.05, "CCSD(T) on a cluster": 0.11, "HSE06-D3(BJ)": 0.12, "rev-vdW-DF2": -0.04, "RPBE": -0.69, "ωB97M-V on a cluster": 0.08}], "agreement": {"margin": 0.03, "all methods but RPBE and CCSD(T) on a cluster and ωB97M-V on a cluster": {"on_each_member's_sign": {"agree": 2, "disagree": 1}, "on_each_pair's_order": {"agree": 3, "disagree": 0}}, "all methods": {"on_each_member's_sign": {"agree": 2, "disagree": 1}, "on_each_pair's_order": {"agree": 1, "disagree": 2}}, "HSE06-D3(BJ) against r²SCAN+rVV10": {"on_each_member's_sign": {"agree": 2, "disagree": 1}, "on_each_pair's_order": {"agree": 3, "disagree": 0}, "mean_difference": 0.147, "mean_absolute_difference_as_percent_of_the_mean_size": 41.5, "mean_absolute_difference_in_changes_between_members_as_percent_of_their_mean_size": 10.0}, "rev-vdW-DF2 against r²SCAN+rVV10": {"on_each_member's_sign": {"agree": 3, "disagree": 0}, "on_each_pair's_order": {"agree": 3, "disagree": 0}, "mean_difference": 0.0633, "mean_absolute_difference_as_percent_of_the_mean_size": 17.9, "mean_absolute_difference_in_changes_between_members_as_percent_of_their_mean_size": 20.0}, "RPBE against r²SCAN+rVV10": {"on_each_member's_sign": {"agree": 3, "disagree": 0}, "on_each_pair's_order": {"agree": 1, "disagree": 2}, "mean_difference": -0.0533, "mean_absolute_difference_as_percent_of_the_mean_size": 105.7, "mean_absolute_difference_in_changes_between_members_as_percent_of_their_mean_size": 204.0}}}]}